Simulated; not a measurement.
{"formula": "Sc3MnC4", "space_group": "Immm", "property": "relaxed structure and formation energy", "method": {"name": "r²SCAN", "program": "dft", "known_error": "On magnetic metals in our tests, it missed measured formation enthalpies by 0.08 eV per atom and volumes by 2% on average. Its competing phases and elements may have used one too. Put on one zero, their energies agreed within 0.13 meV per atom in nine of ten, but about one magnetic run in fifty ended in another state."}, "notes": ["A learned potential took the relaxation's first steps, and DFT finished it. No distortion of lower symmetry was looked for, except any that an order of spins or orbitals brings, so the crystal may be unstable against one.", "The hull is built from a list of measured and predicted phases of these elements, in the same method. Most of those were relaxed by a learned potential and then loosely by DFT, which in a few left the potential's cell as it was.", "In our tests the cohesive energies of 22 transition metals missed by 0.4 eV per atom on average, and a compound carries its elements' errors in proportion.", "The states at the Fermi level are averaged over about 0.1 eV.", "A label such as Sc1 counts that element's sites, in the structure's order.", "The formation energy is relative to hcp Sc (ferromagnetic in r²SCAN, unlike the real metal; the moments lower that metal by about 40 meV per Sc atom), antiferromagnetic δ-Mn (lower in r²SCAN than its usual form) and graphite.", "Our list of phases has no other structure of this formula, so none was compared.", "r²SCAN can give a metal moments that are too large, or that the real one lacks, and can choose the wrong order."], "structure": {"cell": {"a": 3.437, "b": 4.413, "c": 12.042}, "sites": [["Sc", "2a", 0, 0, 0], ["Sc", "4j", 0.5, 0, 0.3096], ["Mn", "2c", 0.5, 0.5, 0], ["C", "8l", 0, 0.3346, 0.3749]], "relaxed_in": "r²SCAN", "before_relaxation": {"source": "a calculated one, made by putting other elements into a structure from the Materials Project or the Crystallography Open Database and relaxing it with the learned potential PET-OMat", "space_group": "Immm", "cell": {"a": 3.42, "b": 4.377, "c": 12.099}, "sites": [["Sc", "2a", 0, 0, 0], ["Sc", "4j", 0.5, 0, 0.3116], ["Mn", "2c", 0.5, 0.5, 0], ["C", "8l", 0, 0.3339, 0.3761]]}}, "values": {"formation_energy_eV_per_atom": -0.554, "energy_above_hull_meV_per_atom": 0, "cohesive_energy_eV_per_atom": 6.27, "band_gap_eV": 0.0, "states_at_fermi_level_per_eV_per_atom": 0.25, "unenhanced_sommerfeld_coefficient_mJ_per_K2_per_mol_of_atoms": 0.58, "density_g_per_cm3": 4.33, "volume_Å3_per_atom": 11.41, "magnetic_order": "antiferromagnetic", "kind_of_order_is_decided_in_this_method": true, "net_moment_μB_per_formula_unit": 0.0, "dimensions_of_bonding": 3, "is_polar": false, "nearest_neighbours_Å": {"C–C": 1.46, "Mn–C": 2.11, "Sc–C": 2.34}, "neighbours": {"Sc1": "8 C at 2.40 Å, 4 Mn at 2.80 Å and 6 Sc (4 at 3.18 and 2 at 3.44 Å)", "Sc2": "6 C (2 at 2.34 and 4 at 2.40 Å), 2 Mn at 2.86 Å and 8 Sc (4 at 3.14, 2 at 3.18 and 2 at 3.44 Å)", "Mn": "4 C at 2.11 Å and 8 Sc (4 at 2.80 and 4 at 2.86 Å)", "C": "1 C at 1.46 Å, 1 Mn at 2.11 Å and 5 Sc (1 at 2.34 and 4 at 2.40 Å)"}, "shortest_distances_of_other_pairs_Å": {"Mn–Mn": 3.44}, "lowest_mixture_of_other_formulas": [{"formula": "Sc5Mn2C7", "space_group": "Cmmm", "share_of_atoms": 0.875, "formation_energy_eV_per_atom": -0.511, "structure_is_by_analogy": true}, {"formula": "Sc15C19", "space_group": "P4/mnc", "share_of_atoms": 0.069, "formation_energy_eV_per_atom": -0.563, "structure_is_from": "the Materials Project"}, {"formula": "Sc4C3", "space_group": "I-43d", "share_of_atoms": 0.057, "formation_energy_eV_per_atom": -0.641, "structure_is_from": "the Materials Project"}], "energy_above_that_mixture_meV_per_atom": -32}, "notes_on_the_results": {"notes": ["Through its 8 C, Sc1 shares faces with 2 Sc, edges with 8 Sc and 4 Mn, and corners with 8 Sc. Through its 6 C, Sc2 shares edges with 10 Sc and 2 Mn, and corners with 4 Sc (Sc–C–Sc 155°) and 2 Mn. Through its 4 C, Mn shares edges with 8 Sc, and corners with 4 Sc.", "The relaxed crystal is itself among the listed phases, one built by analogy with a form of Sc₃FeC₄.", "Its electrons could fill whole bands, but these overlap the next by at least 1.13 eV."]}, "run_times": {"relaxation_and_ground_state": ["r²SCAN single point, 8 runs (8 atoms): from 9 s (128 k-points, spin-polarised) to 20 s (576 k-points, spin-polarised, light settings) on 4 vCPUs, summing to 2.0 min.", "r²SCAN single point, 13 runs (spin-polarised): from 11 s (16 atoms, 240 k-points, light settings) to 37 s (32 atoms, 140 k-points, light settings) on 16 vCPUs, summing to 3.9 min.", "r²SCAN relaxation, 3 runs (spin-polarised, 6 steps): from 11 s (8 atoms, 405 k-points) to 29 s (16 atoms, 240 k-points) on 16 vCPUs (AMD EPYC), summing to 63 s.", "r²SCAN single point with band energies (16 atoms, 480 k-points, bands at 314 k-points, spin-polarised): 45 s on 16 vCPUs (AMD EPYC).", "Together these used 99 vCPU-minutes."]}}